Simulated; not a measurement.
{"formula": "Ti5Nb2Au", "space_group": "I4/mmm", "property": "Mössbauer parameters", "of": {"nucleus": "197Au"}, "method": {"name": "r²SCAN", "program": "dft", "known_error": "Those of linear gold(I) were 11 to 38% too small, and those of square-planar gold(III) up to 1.9 mm/s off, most of all where the measured one is near zero. These runs use the DFT code's usual PAW data, as the ground state did."}, "notes": ["The hyperfine field rests on the calculated magnetic order, leaves out its orbital and dipolar parts, which can be as large, and isn't given as a value. It has hardly been tested at this nucleus, and may be several times off.", "Spin–orbit coupling is left out, which can move the gradients at and beside Au. In our tests it moved some heavy elements' by next to nothing, and Bi's in Bi₂Se₃ by over half.", "The gradients are those of the magnetic state, whose order, uneven filling of the orbitals or slight distortion can give a site a gradient or an asymmetry that the structure's symmetry forbids.", "The line was fitted to shifts from −1.47 to +2.45 mm/s, so one outside that range may be further off.", "The remaining notes are on the crystal's structure and ground state.", "r²SCAN can give a metal moments that are too large, or that the real one lacks, and can choose the wrong order."], "caution": "Some of these results are doubtful; see the notes after them.", "values": {"sites": {"Au": {"isomer_shift_mm_per_s": null, "quadrupole_splitting_mm_per_s": 0.02, "contact_hyperfine_field_T": null}}}, "structure": {"cell": {"a": 6.499, "c": 6.447}, "sites": [["Ti", "2a", 0, 0, 0], ["Ti", "8f", 0.25, 0.25, 0.25], ["Nb", "4c", 0, 0.5, 0], ["Au", "2b", 0, 0, 0.5]], "relaxed_in": "r²SCAN", "starting_structure": "a calculated one from the Alexandria database"}, "ground_state": {"method": "r²SCAN", "program": "dft", "energy_above_hull_meV_per_atom": 93, "magnetic_order": "antiferromagnetic"}, "notes_on_the_results": {"notes": ["The parameters are for atoms at rest. Velocities are for the γ ray of 77.3 keV. The splitting has the sign of eQVzz, for the ground level's tabulated quadrupole moment Q of +547 mb (Stone, IAEA, INDC(NDS)-0833, 2021).", "At Au the isomer shift comes out as +5.17 mm/s.", "At Au, a coarser mesh of k-points changes the quadrupole splitting by 0.01 mm/s.", "So its gradient, in 10²¹ V/m², isn't given as a value: Vzz = +0.196 along c and η = 0.", "At Au the calculation gives a contact hyperfine field of size 2.5 T.", "By Löwdin's projections in the DFT code, Au's d orbitals hold 9.44 electrons, and dxy + dx²−y² − (dxz + dyz)/2 − dz² is 0.00, with z along the axis of Vzz. These counts move charge from anions to cations, so they compare only between sites with like neighbours, and to about 0.03 electron. A positive imbalance makes Vzz more positive, but uneven p orbitals, which aren't counted, often outweigh it.", "The isomer shift is against a source in Pt, from the density at the nucleus by a straight line that is fitted to the measured shifts of 12 sites. It misses those by nearly a fifth of their range, so the shift isn't given as a value.", "The remaining notes are on the crystal's structure and ground state.", "In its magnetic order, a distortion shifts atoms by up to 0.03 Å, which is averaged out in the structure that is given."]}, "run_times": {"this_property": ["r²SCAN single point with electric field gradients (32 atoms, 192 k-points, spin-polarised): 4.5 min on 16 vCPUs (Intel Xeon).", "r²SCAN single point with electric field gradients on a coarser k-mesh as a check (32 atoms, 100 k-points, spin-polarised): 3.1 min on 4 vCPUs (Intel Xeon).", "r²SCAN single point (32 atoms, 192 k-points, spin-polarised): 2.4 min on 16 vCPUs (Intel Xeon).", "Together these used 2.0 vCPU-hours."]}}